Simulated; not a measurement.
{"formula": "CuFeSe2", "space_group": "P-42m", "property": "relaxed structure and ground state", "method": {"name": "PBE", "program": "dft", "in_general": "The crystal is relaxed with density functional theory in a plane-wave PAW code, using PBE, a GGA functional, with spin. DFT starts from a learned potential's guess (PET-MAD or PET-OMat) where that lies near the starting structure, and from the starting structure too where the guess goes far. A few collinear magnetic orders are tried wherever a moment survives, and the relaxation keeps the starting symmetry unless such an order lowers it. All this is at 0 K, for perfectly ordered crystals, without zero-point energy, spin–orbit coupling, a Hubbard U or long-range dispersion forces.", "caveats": ["The ground state's runs didn't search the filling of the open d or f shell, so a state of lower energy, perhaps with a gap, may have been missed.", "X-rays barely tell Cu from Fe. Here Fe is on two sites in equal numbers, as Mössbauer spectra show. The structure was published in P-42c, but lies within 0.1 Å of one in P-42m with half the cell."]}, "values": {"volume_Å3_per_atom": 21.45, "density_g_per_cm3": 5.37, "formation_energy_eV_per_atom": -0.29, "band_gap_eV": 0.0, "magnetic_order": "antiferromagnetic", "net_spin_moment_μB_per_formula_unit": 0.0, "largest_atomic_spin_moment_μB": 2.77}, "structure": {"cell": {"a": 5.589, "c": 5.493}, "sites": [["Cu", "2e", 0.5, 0, 0], ["Fe", "1a", 0, 0, 0], ["Fe", "1c", 0, 0, 0.5], ["Se", "4n", 0.2454, 0.2454, 0.2572]], "relaxed_in": "PBE", "starting_structure": "a guess, made by exchanging Cu and Fe in an entry of the Crystallography Open Database", "before_relaxation": {"space_group": "P-42c", "cell": {"a": 5.53, "c": 11.049}, "sites": [["Fe", "2a", 0, 0, 0.25], ["Fe", "2e", 0, 0, 0], ["Cu", "4m", 0, 0.5, 0.0001], ["Se", "8n", 0.2487, 0.2597, 0.1254]]}}, "notes_on_the_results": {"notes": ["Relaxed CuFeSe₂: space group P-42m, 8 atoms in the primitive cell, 21.45 Å³ per atom, 5.37 g/cm³", "The crystal began in space group P-42c with 16 atoms in the primitive cell, and ended within 0.03 Å of this higher symmetry.", "Neighbours: Cu has 4 Se at 2.43 Å and 2 Fe at 2.79 Å [CuSe₄ tetrahedron]. Fe1 has 4 Se at 2.40 Å, 2 Fe at 2.75 Å and 4 Cu at 2.79 Å [FeSe₄ tetrahedron]. Fe2 has 4 Se at 2.35 Å and 2 Fe at 2.75 Å [FeSe₄ tetrahedron]. Se has 2 Fe at 2.35 and 2.40 Å and 2 Cu at 2.43 Å. The shortest Cu–Cu distance is 3.95 Å.", "DFT ends in this structure both from the starting structure and from a learned potential's guess.", "Formation energy: −0.290 eV per atom, from fcc Cu (space group Fm-3m), ferromagnetic bcc Fe (space group Im-3m) and trigonal Se (space group P3_121).", "Magnetism: antiferromagnetic, with no net moment. Spins are opposed in all of the Fe1–Fe2 pairs at 2.75 Å. The spins form alternating (102) layers, 2.5 Å apart. The moments within atomic spheres, whose radii are about 0.4 of each atom's shortest bond and so grow with it, are Fe2 ±2.77; Fe1 ±2.71; Cu ±0.05 and 0.00 μB.", "This is the lowest state found from 16 collinear starts. On the structure relaxed from parallel spins, rougher runs with fewer k-points give the states these energies in meV per Fe, by the share of pairs that are opposed: this order (all of Fe1–Fe2 at 2.74 Å, none of Fe2–Fe2 at 5.48 Å and half at 5.58 Å), −334; all of Fe1–Fe2 at 2.74 Å, none of Fe2–Fe2 at 5.48 Å and all at 5.58 Å, −333; all of Fe1–Fe2 at 2.74 Å, none of Fe2–Fe2 at 5.48 Å and none at 5.58 Å, −326; parallel, 0. With each relaxed and with the full k-points, this state lies 334 meV per Fe below parallel spins. The list leaves out further states, from −148 up.", "Band gap (PBE): none, or under 0.05 eV, as the valence and conduction bands touch or nearly do. They are at most 0.04 eV apart, and the search goes no further. The density of states at the Fermi level, averaged over about 0.1 eV, is 0.06 per eV per atom."]}, "run_times": {"this_calculation": ["The learned potential PET-OMat, first guess at the structure, which DFT may not use (16 atoms): 8 s on 4 vCPUs (Intel Xeon).", "PBE single point, 14 runs (16 atoms): from 10 s (100 k-points, light settings) to 39 s (100 k-points, spin-polarised, light settings) on 4 vCPUs (AMD EPYC), summing to 5.3 min.", "PBE single point, 11 runs (spin-polarised): from 24 s (32 atoms, 64 k-points, light settings) to 3.2 min (32 atoms, 192 k-points) on 16 vCPUs, summing to 13 min.", "PBE relaxation, 7 runs: from 14 s (16 atoms, 75 k-points, spin-polarised, 5 steps) to 6.9 min (32 atoms, 72 k-points, spin-polarised, 6 steps) on 16 vCPUs, summing to 10 min.", "PBE single point with band energies, 2 runs (16 atoms, 294 k-points, spin-polarised): 34 s (bands at 8 k-points) and 2.6 min (bands at 138 k-points) on 16 vCPUs (AMD EPYC).", "Together these used 7.4 vCPU-hours."]}}